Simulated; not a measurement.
{"formula": "Y2Pd4P3", "space_group": "I-4m2", "property": "phonon-limited electrical resistivity", "method": {"name": "Harmonic phonons and their coupling to the electrons by linear response in r²SCAN, without spin–orbit coupling, and then the Boltzmann equation, whose result our own script scales to the converged plasma energy", "program": "dft", "known_error": "In our tests it gave 0.35 to 1.6 times the measured resistivities of 37 compounds, and typically 0.85 times."}, "notes": ["The mesh of phonons stands for a supercell 12 Å wide. The electrons' smearing of 0.4 eV, with which the phonons were calculated, can hide a weak charge-density wave. For the sums over the Fermi surface, the phonons and their coupling were interpolated onto a much denser mesh.", "The resistivity that is given without an axis is the inverse of the conductivity's mean over directions, the mean free path is a mean too, and the plasma energy a root mean square.", "In our tests on 20 superconductors, λ in r²SCAN was typically 1.5 times the value inferred from experiment."], "caution": "Some of these results are doubtful; see the notes after them.", "structure": {"cell": {"a": 4.081, "c": 19.013}, "sites": [["Y", "4e", 0, 0, 0.1279], ["Pd", "4e", 0, 0, 0.3026], ["Pd", "4f", 0, 0.5, 0.0016], ["P", "2c", 0, 0.5, 0.25], ["P", "4e", 0, 0, 0.4245]], "relaxed_in": "r²SCAN", "starting_structure": "a calculated one, made by putting other elements into a structure from the Materials Project or the Crystallography Open Database and relaxing it with the learned potential PET-OMat"}, "values": {"resistivity_300K_microohm_cm": 68, "resistivity_by_axis_300K_microohm_cm": {"a": 46, "c": 810}, "resistivity_rise_300K_percent_per_K": 0.35, "resistivity_77K_microohm_cm": 14, "resistivity_of_8nm_wire_along_best_of_three_axes_300K_microohm_cm": 69, "current_weighted_mean_free_path_300K_nm": 6.6, "drude_lifetime_300K_fs": 8.7, "electronic_thermal_conductivity_by_wiedemann_franz_300K_W_per_m_K": 11, "plasma_energy_eV": 2.9, "plasma_energy_by_axis_eV": {"a": 3.5, "c": 0.88}, "root_mean_square_fermi_speed_1e6_m_per_s": 0.49, "states_of_both_spins_at_fermi_level_per_eV_per_atom": 0.23, "electron_phonon_coupling_lambda": 0.54, "transport_electron_phonon_coupling": 0.67, "phonon_energy_below_which_half_of_the_transport_coupling_lies_meV": 5.7, "phonon_energy_below_which_half_of_the_resistivity_at_77K_lies_meV": 5.4}, "ground_state": {"method": "r²SCAN", "program": "dft", "energy_above_hull_meV_per_atom": 12, "magnetic_order": "none"}, "notes_on_the_results": {"notes": ["The density of states is averaged over much less than 0.1 eV, and a mean over that range differs from it.", "In μΩ cm, the resistivity is 1207 times the transport coupling, λ_tr, over the square of the plasma energy in eV, times 0.98 for how fully 300 K excites the phonons, and times 0.72 for the rest: the current favours the states that scatter least, and the bands change within kT of the Fermi level. The rise with temperature and the value at 77 K are by Ziman's formula, which at 77 K lay 10 to 80% above the full Boltzmann equation in our tests.", "The wire is a square one along b, the best of three directions at right angles, whose walls scatter every electron diffusely. Wires in other directions may differ: in our two tests on cubic metals, they gave up to 7% more in NiAl, and about twice as much in ReO₃.", "The mean free path isn't scaled to the converged plasma energy, and its convergence with the mesh for the Fermi surface wasn't checked. With an eighth of the points on the mesh for the Fermi surface, the resistivity comes out within 1%, and the wire's differs by under 1%. The density of states on the mesh for the Fermi surface is 7% above the converged one, so λ is probably about as much too high. The figure that is given for the states at the Fermi level is the converged one, and not the mesh's. There were 2 runs, in which the phonons' mesh, the k-points and the Fermi surface's mesh stood for supercells of the following widths. At 12, 37 and 98 Å, the Fermi surface wasn't well resolved, and λ was 0.54. The run at 12, 37 and 147 Å gave this result. The phonons' own mesh wasn't refined. The phonons were calculated directly at none of the wavevectors that would double the primitive cell, so an instability there could be missed."]}, "run_times": {"this_property": ["r²SCAN single point, 2 runs (9 atoms): 7 s (64 k-points) and 16 s (576 k-points) on 4 vCPUs (Intel Xeon 6975P-C).", "r²SCAN relaxation (9 atoms, 243 k-points, 2 steps): 7 s on 4 vCPUs (AMD EPYC 9R45).", "r²SCAN DFPT electron–phonon coupling with its ground state, Boltzmann resistivity and Eliashberg equations, 2 runs (9 atoms, 243 k-points, 9-point q-mesh): 20 min (4,608-point fine k- and q-mesh) and 22 min (15,552-point fine k- and q-mesh) on 60 vCPUs (Intel Xeon).", "Together these used 42 vCPU-hours."]}}